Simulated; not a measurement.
{"step": "CH3NCN* → CH3N* + CN*", "face": "CoSi₂(111)", "about": "Part of a network of reactions for the thermal atomic layer deposition of CoSi2 on itself. The slab was cut from the crystal at rev-vdW-DF2's lattice (a = 5.349 Å), and is 10.7 Å thick, with its lowest 50% of atoms held and Si outermost. In rev-vdW-DF2 it had the lowest surface energy of 18 endings of 9 low-index faces that aren't polar, each in its smallest cell, at chemical potentials midway between those of the film's equilibria with its two neighbouring solids. In rev-vdW-DF2's tests of this slab with Cl, CO and an adatom, a finer k-mesh than the energies' moved an energy of adsorption by up to 0.02 eV (1.6%), a wider cell (where the site was the same) by 0.01 eV (1.2%), and more held layers by 0.09 eV (7.5%), where the percentages are of those energies' mean size.", "method": "Plane-wave PAW DFT in our DFT code. rev-vdW-DF2 made the structures and vibrations, from starts that learned potentials proposed, and r²SCAN+rVV10, optB88-vdW and RPBE are single points on those structures. optB88-vdW is close kin to rev-vdW-DF2, so their agreement shows little, and RPBE has no dispersion, so it binds large fragments too weakly. A star marks what is adsorbed. Each fragment is alone in its cell on a clean face, where a film that grows is crowded and rough. Energies are electronic, with no zero-point energy unless they say so. The slab is Co36Si72, with its lowest 54 atoms held, in a cell of 1.12 nm² by 27.5 Å, with a dipole correction. Its k-mesh is 2×2 shifted for structures and 3×3 shifted for energies, which are extrapolated from a Gaussian smearing of 0.2 eV. Each energy had a search for lower electronic states. rev-vdW-DF2's also tested for a magnet, and the other methods have spin only where it found one. Wavenumbers are with the slab held still, so by the reduced mass the stretch of a bond to one of its atoms is too low, by up to about half where that atom is much the lighter. Reactants and products are each at their lowest found, and apart, from runs that aren't among those timed here. Atoms count as bonded within 1.22 times the sum of their covalent radii plus 0.1 Å, and hollows of different stacking aren't told apart.", "search": "The learned potential PET-MAD began 18 scans and 40 guesses with the bonds half made, and refined the lowest, which it also tried at 24 other places. Another learned potential climbed from 32 copies of the lowest tops. DFT tried 2 of the lowest paths, and a lower one may exist. Moves between sites and conformers are taken to be faster than the step. One calculator jumped between all these structures, which is the likely cause of any warning on its trajectory's energy.", "known_errors": ["Against 15 barriers of small molecules on Ru, Rh, Ir and NiAl, derived from measurements (three are those of functionals that match molecular beams, one of them RPBE), the mean absolute error was 0.41 eV (46% of the mean size) in rev-vdW-DF2, 0.50 (55%) in r²SCAN+rVV10, 0.35 (39%) in optB88-vdW and 0.16 (18%) in RPBE. On average rev-vdW-DF2 put the 7 from the gas 0.56 eV (77%) too low, the 5 splittings on the surface 0.29 eV (31%) too low and the 3 recombinations 0.28 eV (22%) too high. In rev-vdW-DF2, 29 differences between them of over 0.2 eV (0.87 on average) were 58% off, and 86% had the right sign. So rev-vdW-DF2 missed our pass mark (0.2 eV and 25%, with differences under 50% off and 85% right in sign). RPBE met it. Trends between faces are barely tested. No measured case had a halogen, a precursor or a large ligand, or was on Mo or a silicide.", "A random 162 steps were searched again on PET-MAD alone, about three times as hard and from another seed. In rev-vdW-DF2 its top was over 0.1 eV lower (about 14% of a typical barrier) in 24, and that much higher in 11. Only 10 of the lower ones were converged saddles that lead to the products, and those were at most 0.5 eV lower.", "As a test of the program alone, VASP made r²SCAN+rVV10 single points on the same structures for 1099 steps of smaller fragments without spin. Its barriers differed from our DFT code's by a mean 0.004 eV (0.6% of their mean size), and by at most 0.03."], "outcome": "The top is a saddle that was converged on DFT's forces, with a negative curvature along its mode. DFT relaxations from its two sides gave the structures before and after it. Those could stop at 0.05 eV/Å, so either may be a shelf and no true minimum.", "top_above_the_reactants_eV": {"rev-vdW-DF2": 0.85, "r²SCAN+rVV10": 0.96, "optB88-vdW": 0.81, "RPBE": 1.05, "range": "0.24 eV, 26% of their mean size (0.15 eV without RPBE)"}, "reaction_energy_eV": {"rev-vdW-DF2": 0.46, "r²SCAN+rVV10": 0.49, "optB88-vdW": 0.4, "RPBE": 0.53, "range": "0.13 eV, 28% of their mean size (0.09 eV without RPBE)", "signs": "agree"}, "rates": {"about": "By transition-state theory, at kT/h over the highest in free energy of the top and the two sides, with no tunnelling, diffusion or count of equivalent paths. Where two fragments meet, a constant is per site, and is to be multiplied by both coverages. The adsorbate's atoms vibrate harmonically on a rigid slab, with imaginary modes and those under 50 cm⁻¹ raised to that, which understates the entropy of what is loosely bound.", "°C": [200, 300, 400], "forward": {"rev-vdW-DF2_zero_point_change_to_the_top_eV": -0.07, "rev-vdW-DF2_prefactor_over_the_top_at_300_°C_per_s": "1.1e+12", "log10_rate_constant_per_s": {"rev-vdW-DF2": [3.6, 5.1, 6.2], "r²SCAN+rVV10": [2.5, 4.2, 5.4], "optB88-vdW": [4.1, 5.5, 6.5], "RPBE": [1.5, 3.4, 4.7], "range": [2.6, 2.1, 1.8], "range_without_RPBE": [1.6, 1.3, 1.1]}}, "backward": {"rev-vdW-DF2_zero_point_change_to_the_top_eV": 0.01, "rev-vdW-DF2_prefactor_over_the_top_at_300_°C_per_s": "6.8e+11", "log10_rate_constant_per_s": {"rev-vdW-DF2": [7.5, 8.3, 8.8], "r²SCAN+rVV10": [6.8, 7.6, 8.2], "optB88-vdW": [7.3, 8.1, 8.6], "RPBE": [6.2, 7.1, 7.8], "range": [1.3, 1.2, 1.0], "range_without_RPBE": [0.7, 0.7, 0.6]}}}, "in_rev-vdW-DF2": {"apart": {"CH3NCN*": "N to 1 Si; C to 1 Co and 1 Si; N to 1 Co and 1 Si", "CH3N*": "N to 1 Co and 1 Si", "CN*": "C to 1 Co and 1 Si; N to 1 Co and 1 Si"}, "along_the_path": {"before": {"eV_against_the_top_on_the_structures_mesh": -0.31, "parting_N5–C6_Å": 1.44, "bonded": "N to 1 Co and 1 Si (×2); C to 1 Si"}, "top": {"eV_against_the_top_on_the_structures_mesh": 0.0, "parting_N5–C6_Å": 1.96, "bonded": "N to 1 Co and 1 Si (×2); C to 1 Co and 1 Si"}, "after": {"eV_against_the_top_on_the_structures_mesh": -0.36, "parting_N5–C6_Å": 3.06, "bonded": "N to 1 Co and 1 Si (×2); C to 1 Co and 1 Si"}}, "at_the_top": {"bonds_to_the_slab_Å": {"N5–Si(s)": [1.77], "N5–Co(s)": [1.99], "C6–Si(s)": [1.92], "C6–Co(s)": [2.19], "N7–Si(s)": [1.83], "N7–Co(s)": [2.08]}, "own_bonds_Å": {"C1–H2": 1.1, "C1–H3": 1.1, "C1–H4": 1.1, "C1–N5": 1.46, "C6–N7": 1.26}, "bader_charge_e": -2.25, "bader_charges_e": {"C1": 0.33, "H2": 0.02, "H3": 0.01, "H4": 0.02, "N5": -1.31, "C6": 0.19, "N7": -1.51}, "work_function_eV": {"clean": 5.15, "with_it": 4.74}, "d_band_centre_of_the_bonded_atoms_when_clean_eV": -1.26, "largest_move_of_a_slab_atom_Å": 0.28, "wavenumbers_cm-1": "251i 139 171 231 265 343 377 405 441 494 520 1050 1087 1105 1386 1423 1431 1490 2905 2970 2973", "structure_Å": "C1 0.00 0.00 2.40; H2 0.41 0.64 3.20; H3 0.22 -1.05 2.64; H4 -1.10 0.12 2.37; N5 0.60 0.36 1.12; C6 2.44 -0.32 1.21; N7 3.44 0.44 1.27; Co(s) 0.10 -0.56 -0.57; Si(s) 0.16 1.76 0.12; Co(s) 3.68 -0.48 -0.58; Si(s) 1.87 -1.82 0.16; Si(s) 3.77 1.84 0.14"}}, "run_times": ["a search for a fragment's poses with the learned potential PET-MAD (115 atoms): 1,055 s on 16 vCPUs (AMD EPYC).", "a search for a step's saddles with the learned potential PET-MAD (115 atoms): 1,421 s on 16 vCPUs (AMD EPYC).", "rev-vdW-DF2 search for a saddle and its ends in our DFT code, with the learned potential PET-MAD choosing the steps (115 atoms): 799 s on 16 vCPUs (AMD EPYC).", "rev-vdW-DF2 relaxation of a slab in our DFT code (108 atoms): 32 s on 16 vCPUs (AMD EPYC).", "rev-vdW-DF2 single point on a slab in our DFT code, with a search for lower electronic states, 3 runs (108 to 115 atoms): 19 to 292 s each on 16 vCPUs (AMD EPYC).", "r²SCAN+rVV10 single point on a slab in our DFT code, with a search for lower electronic states, 2 runs (108 to 115 atoms): 115 to 466 s each on 16 vCPUs (AMD EPYC).", "optB88-vdW single point on a slab in our DFT code, with a search for lower electronic states, 2 runs (108 to 115 atoms): 45 to 177 s each on 16 vCPUs (AMD EPYC, Intel Xeon).", "RPBE single point on a slab in our DFT code, with a search for lower electronic states, 2 runs (108 to 115 atoms): 34 to 61 s each on 16 vCPUs (AMD EPYC).", "searches for saddles and their ends with a learned potential, and not DFT (115 atoms): 24 s on one shared H100.", "rev-vdW-DF2 force constants of an adsorbate by finite differences in our DFT code, 2 runs (115 atoms): 451 to 855 s each on 16 vCPUs (AMD EPYC)."]}